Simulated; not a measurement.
{"formula": "CaTa2O6", "space_group": "Pnma", "property": "vacancy", "of": {"defect": "Ca vacancy", "charge": 0}, "method": {"name": "r²SCAN supercell, relaxed in a fixed cell", "program": "dft", "known_error": "In 25 pure metals the vacancy's energy was 0.3 eV from the measured one on average and up to 1.1 eV off, and five vacancies other than O's in compounds with a gap were 0.2 to 1.1 eV too low; no alloy or metallic compound was checked, and of magnetic compounds only two oxides, whose O vacancies were 0.3 and 0.9 eV too high."}, "notes": ["It is in a supercell of 72 atoms that repeats every 9.2 Å.", "In the compound the chemical potential of Ca is at most its element's, and wherever it is lower, the vacancy costs less by as much.", "Only the neutral defect was calculated, though in a crystal with a gap a charged one may cost less.", "The values leave out spin–orbit coupling.", "The remaining notes are on the crystal's structure and ground state.", "In a wide-gap oxide of Ti, V, Nb, Ta, Mo or W, the gap in r²SCAN is typically 0 to 15% below the measured edge of absorption, by our tests."], "caution": "Some of these results are doubtful; see the notes after them.", "values": {"formation_energy_with_its_atom_put_in_its_element_eV": 11.46, "the_same_with_no_atom_moved_eV": 12.11, "element_as": "fcc Ca (space group Fm-3m)", "change_of_net_moment_muB": 2.0}, "structure": {"cell": {"a": 11.095, "b": 7.505, "c": 5.362}, "sites": [["Ca", "4c", 0.0418, 0.25, 0.0417], ["Ta", "8d", 0.1412, 0.5056, 0.5378], ["O", "4c", 0.1448, 0.25, 0.4479], ["O", "4c", 0.378, 0.25, 0.1629], ["O", "8d", 0.024, 0.5406, 0.2711], ["O", "8d", 0.2123, 0.061, 0.8702]], "relaxed_in": "r²SCAN", "starting_structure": "a measured one from the Crystallography Open Database"}, "ground_state": {"method": "r²SCAN", "program": "dft", "energy_above_hull_meV_per_atom": 0, "magnetic_order": "none"}, "notes_on_the_results": {"notes": ["Relaxing moves the nearest atoms: 8 O by 0.11 Å outwards on average.", "The crystal's gap in r²SCAN is 4.09 eV, and the vacancy leaves 2.0 empty states in it, about 0.7 eV above the valence band.", "Many real oxides, nitrides and halides trap a hole on one or two anions beside a cation's vacancy, and a functional without exact exchange tends to spread it. So such a vacancy's empty levels may lie much deeper in the gap, and nothing here shows that it is a shallow acceptor.", "A learned potential (PET-OMat) gave DFT its first guess, and found no other low minimum by pushing the atoms around this vacancy. Four further starting structures for DFT had a new bond between two of the vacancy's anions. Those gave no clearly lower form. Also relaxed: the same site from a starting structure with bonded anions, 0.04 eV higher (its largest move is O's 0.73 Å and its shortest new contact is O–O at 1.47 Å); the same site from a starting structure with bonded anions, 0.12 eV higher (its largest move is O's 1.15 Å, its shortest new contact is O–O at 1.48 Å and its highest filled level lies about 0.5 eV above the valence band); the same site from a starting structure with bonded anions, 0.20 eV higher (its largest move is O's 1.05 Å, its shortest new contact is O–O at 1.49 Å and its highest filled level lies about 0.4 eV above the valence band); the same site from a starting structure with bonded anions, 0.47 eV higher."]}, "run_times": {"this_property": ["The learned potential PET-OMat, relaxations of a supercell with a vacancy (71 atoms, 1 defect position): 60 s on 16 vCPUs (Intel Xeon).", "r²SCAN relaxation in a fixed cell, 7 runs (8 k-points): from 27 s (72 atoms, 6 steps) to 2.4 min (71 atoms, spin-polarised, 15 steps) on 16 vCPUs (AMD EPYC), summing to 6.7 min.", "r²SCAN single point, 16 runs (71 atoms): from 27 s (8 k-points, spin-polarised) to 57 s (16 k-points, spin-polarised) on 16 vCPUs (AMD EPYC), summing to 10 min.", "r²SCAN single point, 2 runs (36 atoms): 16 s (16 k-points) and 22 s (32 k-points) on 4 vCPUs (AMD EPYC).", "Together these used 4.8 vCPU-hours.", "Its runs, timed or not, include those on the perfect crystal, but not any shared ones behind its element's energy."]}}